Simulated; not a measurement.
{"formula": "LaCo2GeB", "space_group": "I4mm", "property": "relaxed structure and formation energy", "method": {"name": "r²SCAN", "program": "dft", "known_error": "On alloys and other crystals with few anions or none in our tests, it missed measured formation enthalpies by 0.05 eV per atom and volumes by 1.5% on average. Its competing phases and elements may have used any of our builds. Put on one zero, their energies agreed within 0.13 meV per atom in nine of ten, but about one magnetic run in fifty ended in another state."}, "notes": ["A learned potential took the relaxation's first steps, and DFT finished it. No distortion of lower symmetry was looked for, except any that an order of spins or orbitals brings, so the crystal may be unstable against one.", "The hull is built from a list of measured and predicted phases of these elements, in the same method. Most of those were relaxed by a learned potential and then loosely by DFT, which in a few left the potential's cell as it was.", "In our tests the cohesive energies of 22 transition metals missed by 0.4 eV per atom on average, and a compound carries its elements' errors in proportion.", "The states at the Fermi level are averaged over about 0.1 eV.", "Our list of phases has no other structure of this formula, so none was compared.", "r²SCAN puts the magnetic metals Cr, Fe and Co too low in energy beside many of their compounds, so one that has been made can seem unstable, most of all where that element is among its competing phases. In our tests, the formation energies of CoSb, Co₂P, Zr₂Co, HfCo₂, FeGe, FeSi and Cr₃Si lay about 0.1 to 0.2 eV per atom above measured ones, but those of Pt's alloys with Cr or Fe (CrPt₃, FePt, FePt₃ and Fe₃Pt) lay about as far below."], "structure": {"cell": {"a": 3.725, "c": 11.007}, "sites": [["La", "2a", 0, 0, 0], ["Co", "4b", 0, 0.5, 0.2227], ["Ge", "2a", 0, 0, 0.3459], ["B", "2a", 0, 0, 0.6584]], "relaxed_in": "r²SCAN", "before_relaxation": {"source": "a calculated one from the Open Quantum Materials Database", "space_group": "I4mm", "cell": {"a": 3.753, "c": 10.948}, "sites": [["La", "2a", 0, 0, 0], ["Co", "4b", 0, 0.5, 0.2214], ["Ge", "2a", 0, 0, 0.3481], ["B", "2a", 0, 0, 0.6553]]}}, "values": {"formation_energy_eV_per_atom": -0.416, "energy_above_hull_meV_per_atom": 81, "cohesive_energy_eV_per_atom": 5.11, "band_gap_eV": 0.0, "states_at_fermi_level_per_eV_per_atom": 0.53, "unenhanced_sommerfeld_coefficient_mJ_per_K2_per_mol_of_atoms": 1.24, "density_g_per_cm3": 7.4, "volume_Å3_per_atom": 15.27, "magnetic_order": "none", "dimensions_of_bonding": 3, "is_polar": true, "nearest_neighbours_Å": {"Co–B": 1.99, "Co–Ge": 2.3, "La–Co": 3.08}, "neighbours": {"La": "4 Co at 3.08 Å, 4 Ge at 3.13 Å, 4 B at 3.16 Å and 4 La at 3.72 Å [1 more B at 3.76 Å]", "Co": "2 B at 1.99 Å (138° apart), 2 Ge at 2.30 Å, 4 Co at 2.63 Å and 2 La at 3.08 Å", "Ge": "4 Co at 2.30 Å and 4 La at 3.13 Å", "B": "4 Co at 1.99 Å and 4 La at 3.16 Å"}, "shortest_distances_of_other_pairs_Å": {"Ge–Ge": 3.72}, "lowest_mixture_of_other_formulas": [{"formula": "LaCo12B6", "space_group": "R-3m", "share_of_atoms": 0.429, "formation_energy_eV_per_atom": -0.244, "structure_is_from": "the Materials Project"}, {"formula": "LaCo2Ge2", "space_group": "I4/mmm", "share_of_atoms": 0.306, "formation_energy_eV_per_atom": -0.537, "structure_is_from": "the Materials Project"}, {"formula": "La4Ge3", "space_group": "I-43d", "share_of_atoms": 0.181, "formation_energy_eV_per_atom": -0.974, "structure_is_by_analogy": true}, {"formula": "La2CoB10", "space_group": "Pbam", "share_of_atoms": 0.084, "formation_energy_eV_per_atom": -0.621, "structure_is_from": "Alexandria"}], "energy_above_that_mixture_meV_per_atom": 81}, "notes_on_the_results": {"notes": ["The formation energy is relative to double hcp La, ferromagnetic fcc Co (lower in r²SCAN than its usual form), diamond Ge and α-rhombohedral B.", "No lower state came from starting with parallel or opposed spins."]}, "run_times": {"relaxation_and_ground_state": ["The learned potential PET-OMat, first guess at the structure, which DFT may not use (5 atoms): 9 s on 4 vCPUs (AMD EPYC).", "r²SCAN single point, 12 runs: from 7 s (5 atoms, 400 k-points, light settings) to 23 s (10 atoms, 200 k-points, spin-polarised, light settings) on 4 vCPUs, summing to 3.2 min.", "r²SCAN relaxation (5 atoms, 512 k-points, 5 steps): 31 s on 4 vCPUs (Intel Xeon).", "r²SCAN single point with band energies (5 atoms, 576 k-points, bands at 256 k-points): 40 s on 4 vCPUs (Intel Xeon).", "Together these used 18 vCPU-minutes."]}}